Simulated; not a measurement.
{"material": "amorphous SiO₂/largely crystalline HfO₂ with an oxide layer of 75% Mo and 25% Ti", "family": "dipole layers between amorphous silica and largely crystalline hafnia", "design": {"dopant": "Mo", "codopant": "Ti", "share": 25}, "added_cations_1e14_per_cm2": {"Mo": 5.44, "Ti": 1.81}, "method": "Learned potentials made this structure. NEP89 quenched the two films, and PET-MAD relaxed them, and then, with every mass set to 25 u, melted the middle of the stack at 5000 K, held it at 3200 K for 4.5 ps, cooled it to 1400 K in 9 ps and then to 100 K, and relaxed it. r²SCAN at 500 eV (PAW, Γ point, dipole correction) then relaxed it for up to 12 steps, towards 0.12 eV/Å. Atoms tagged 0 stayed where the potentials put them, and those tagged 2 moved as one body. The undoped stacks' and crystalline oxides' values were calculated beforehand in the DFT code, with the same PAW files. A threshold shift is the vacuum step of a blank, which is the same stack with a layer of HfO₂, less this stack's.", "check_against_measurements": "This method missed its check: for six elements, differences between mean shifts were 0.32 V off, where 0.25 was allowed and predicting no change gives 0.44. That supports a large change's direction, and not its size. The other quantities are unchecked. No measured shift was compared for Mo. Measured with Ti alone, in other stacks: about +0.25 V for 1 nm of its oxide (Maeng et al., Applied Physics Letters 96, 082905, 2010).", "limits": "There is no silicon channel, gate metal or fixed charge, and the layer was put at the interface by hand. The potentials have no explicit long-range electrostatics. PET-MAD's energies favour large dipoles more than r²SCAN's do, so it probably exaggerates differences between layers. The slab's free faces can set its gap. The melt's height is fixed by an assumed volume for each oxide, which the added thickness mostly repeats.", "note": "This is one small glass. Its step scatters from glass to glass by 0.6 to 1.2 V, depending on the layer, so only the mean of many is a prediction. A state's shares are as the DFT code divides it among the atoms, and another division would give other shares.", "zero_of_the_shifts": "The blank only adds HfO₂ to HfO₂, which should shift nothing, yet its vacuum step lies 0.26 ± 0.05 V from that of the stack with no layer, for an unknown cause. So the zero of these shifts is unsure by about that much, and those from the blank were mostly more negative than the measured ones.", "threshold_shift_of_all_cells_V": {"mean": -0.298, "standard_error": 0.073, "cells": 119, "mean_from_the_stack_with_no_layer": -0.015}, "r2SCAN": {"vacuum_step_hafnia_less_silica_eV": -0.597, "slab_gap_eV": 1.387, "highest_filled_state_shares": {"O": 0.95, "Si": 0.0, "Hf": 0.05, "Mo": 0.0, "Ti": 0.0}, "lowest_empty_state_shares": {"O": 0.32, "Si": 0.01, "Hf": 0.01, "Mo": 0.55, "Ti": 0.12}, "threshold_shift_V": -1.02, "largest_force_left_eV_per_angstrom": 0.09, "dopants": {"Mo": {"effective_coordination_number": 4.23, "oxygen_bond_angstrom": 1.809, "share_of_its_oxygens_on_Si": 0.12, "share_of_its_oxygens_on_Hf": 0.29}, "Ti": {"effective_coordination_number": 4.8, "oxygen_bond_angstrom": 1.902, "share_of_its_oxygens_on_Si": 0.2, "share_of_its_oxygens_on_Hf": 0.1}}, "Si_O_Si_bridges": 45, "oxygens_on_one_Si": 6, "O_O_bonds": 0}, "structure_from_the_learned_potentials": {"cell_angstrom": [10.5, 10.5, 30.0], "elements": "O O O O Si O Si O O O O O Si O O Si Si Si O Si Si O O O Si O Si O O Si O O O Si O O O O O Si Si O O Si O O O O O Si Si O O O O O O Si Si O Si O O O Si Si O O Si O O Si O O Hf Hf O O O O O O O O O Hf Hf O Hf O Hf Hf Hf Hf O O Hf O Hf O O O O O O O O Hf Hf O Hf Hf Hf O O O Hf O O O O O O Hf O Hf O O O O O O Hf Hf O O O Hf O O O O Hf Hf O Mo Ti O O Mo Ti O O O O O O Mo O O O O O O O O Mo O Mo O O O Mo O", "tags": "101100001101111010111001000011101101111100010001011101000000111001010010112112121122211212111222212212111212222211222221211211111212212111122212111111111111111111111111111111", "positions_angstrom": [[4.129, 8.948, 9.114], [8.443, 6.073, 7.641], [4.714, 7.316, 13.379], [5.154, 9.371, 11.524], [9.724, 2.888, 8.122], [2.887, 0.908, 7.826], [4.263, 3.494, 6.794], [10.034, 6.24, 5.631], [0.52, 9.152, 10.074], [9.377, 0.163, 11.255], [4.219, 4.968, 6.127], [10.294, 6.508, 9.876], [3.439, 1.814, 9.07], [4.52, 6.979, 10.716], [9.386, 5.701, 12.778], [7.697, 0.242, 5.652], [1.541, 3.136, 11.124], [8.454, 5.959, 6.007], [1.688, 7.512, 14.488], [1.206, 6.169, 10.583], [4.354, 8.028, 11.973], [3.634, 6.554, 7.989], [2.22, 6.694, 5.825], [8.535, 1.816, 17.613], [1.938, 1.7, 6.74], [7.77, 4.581, 5.417], [6.352, 8.117, 5.911], [4.83, 7.526, 5.767], [8.048, 5.733, 10.34], [5.101, 9.935, 9.997], [7.983, 2.083, 11.938], [3.028, 2.708, 6.038], [8.892, 8.767, 8.741], [9.128, 5.685, 9.093], [8.655, 2.882, 6.934], [9.131, 1.987, 9.362], [2.872, 8.591, 12.249], [1.228, 6.595, 12.14], [2.247, 2.109, 10.106], [9.26, 1.742, 10.97], [7.491, 9.409, 8.295], [9.236, 10.458, 5.208], [0.541, 7.594, 7.725], [10.002, 9.205, 11.378], [6.641, 9.567, 5.179], [3.904, 3.24, 8.386], [10.012, 4.357, 8.757], [6.647, 9.902, 9.557], [6.643, 8.289, 7.494], [3.681, 7.396, 9.363], [6.158, 6.917, 13.963], [0.084, 6.038, 16.333], [7.672, 0.173, 7.286], [8.866, 8.054, 11.485], [0.144, 10.117, 7.493], [0.609, 8.67, 5.324], [5.844, 3.1, 6.623], [0.024, 8.908, 8.574], [0.727, 7.261, 6.125], [7.322, 1.73, 5.099], [8.399, 6.511, 11.778], [0.047, 2.604, 11.455], [2.182, 7.176, 9.836], [1.306, 0.767, 5.568], [0.179, 10.134, 5.863], [1.567, 7.961, 12.948], [0.671, 2.4, 7.541], [7.018, 6.642, 12.638], [3.73, 6.478, 6.392], [7.495, 7.1, 5.365], [4.582, 0.959, 9.837], [7.357, 3.101, 6.006], [10.154, 5.56, 21.289], [7.713, 1.948, 15.075], [7.395, 7.188, 24.472], [0.31, 0.159, 20.596], [5.084, 8.794, 21.348], [8.543, 1.938, 24.9], [9.742, 10.169, 18.995], [8.869, 3.689, 23.087], [7.442, 5.326, 20.725], [10.039, 8.893, 21.319], [3.293, 5.434, 24.898], [0.895, 3.685, 22.895], [0.856, 8.937, 24.853], [0.746, 7.266, 20.801], [2.802, 9.915, 18.573], [8.544, 8.936, 24.901], [9.194, 3.842, 20.558], [6.144, 3.69, 22.888], [3.916, 5.563, 19.002], [2.786, 7.816, 16.157], [0.8, 5.48, 18.121], [7.395, 3.688, 24.474], [3.299, 8.941, 24.897], [6.103, 8.939, 24.842], [4.735, 8.94, 23.367], [4.232, 0.021, 19.646], [9.987, 8.938, 23.378], [3.298, 1.938, 24.896], [10.297, 7.087, 18.967], [3.614, 3.688, 23.079], [3.579, 4.909, 14.208], [2.115, 6.152, 19.782], [1.728, 9.091, 20.09], [3.619, 7.188, 23.087], [6.088, 5.578, 14.937], [4.734, 1.94, 23.367], [7.398, 0.186, 24.474], [0.854, 1.939, 24.855], [9.986, 1.939, 23.379], [2.148, 3.686, 24.477], [6.266, 8.697, 17.944], [10.052, 1.984, 21.182], [8.867, 7.191, 23.082], [6.098, 5.439, 24.844], [2.148, 7.188, 24.478], [6.145, 7.186, 22.886], [0.897, 7.191, 22.893], [4.812, 5.614, 21.08], [3.618, 0.191, 23.08], [1.618, 1.123, 19.186], [2.924, 1.604, 14.237], [2.153, 0.187, 24.479], [2.651, 3.264, 16.072], [5.828, 0.047, 20.696], [2.189, 3.88, 18.479], [7.578, 2.749, 20.166], [5.141, 1.909, 21.275], [0.85, 5.442, 24.846], [8.576, 4.543, 15.095], [8.541, 5.441, 24.897], [4.732, 5.437, 23.369], [5.972, 3.695, 20.693], [6.102, 1.941, 24.841], [6.997, 8.819, 19.785], [1.461, 8.7, 17.28], [6.327, 7.04, 20.779], [7.044, 10.17, 16.334], [8.871, 0.188, 23.088], [0.897, 0.187, 22.898], [6.146, 0.187, 22.888], [9.92, 8.693, 17.81], [9.982, 5.441, 23.373], [8.055, 8.086, 17.183], [7.019, 1.356, 17.12], [10.006, 5.683, 14.587], [5.48, 0.59, 13.619], [2.395, 3.193, 12.478], [6.903, 3.931, 15.116], [7.174, 1.394, 13.436], [6.182, 3.203, 13.666], [8.052, 10.13, 13.747], [2.954, 6.148, 17.235], [9.673, 9.719, 15.988], [1.581, 4.616, 10.477], [6.497, 3.337, 16.747], [4.186, 0.582, 14.895], [0.351, 2.317, 16.915], [0.406, 9.072, 12.717], [3.632, 9.408, 15.005], [2.75, 0.779, 16.955], [9.978, 4.236, 18.833], [9.111, 7.525, 14.557], [4.212, 8.778, 17.452], [6.554, 8.098, 14.989], [2.469, 3.66, 14.308], [5.507, 6.91, 18.834], [8.311, 8.993, 15.105], [6.399, 0.514, 18.594], [4.912, 3.913, 19.035], [5.072, 1.368, 16.185], [1.851, 2.262, 17.639], [0.818, 4.395, 14.314]]}, "structure_after_r2SCAN": {"cell_angstrom": [10.5, 10.5, 30.0], "elements": "O O O O Si O Si O O O O O Si O O Si Si Si O Si Si O O O Si O Si O O Si O O O Si O O O O O Si Si O O Si O O O O O Si Si O O O O O O Si Si O Si O O O Si Si O O Si O O Si O O Hf Hf O O O O O O O O O Hf Hf O Hf O Hf Hf Hf Hf O O Hf O Hf O O O O O O O O Hf Hf O Hf Hf Hf O O O Hf O O O O O O Hf O Hf O O O O O O Hf Hf O O O Hf O O O O Hf Hf O Mo Ti O O Mo Ti O O O O O O Mo O O O O O O O O Mo O Mo O O O Mo O", "tags": "101100001101111010111001000011101101111100010001011101000000111001010010112112121122211212111222212212111212222211222221211211111212212111122212111111111111111111111111111111", "positions_angstrom": [[4.201, 8.97, 9.093], [8.443, 6.073, 7.641], [4.749, 7.405, 13.399], [5.208, 9.409, 11.525], [9.724, 2.888, 8.122], [2.887, 0.908, 7.826], [4.263, 3.494, 6.794], [10.034, 6.24, 5.631], [0.526, 9.216, 10.053], [9.492, 0.293, 11.314], [4.219, 4.968, 6.127], [10.323, 6.534, 9.863], [3.436, 1.82, 9.073], [4.527, 7.01, 10.717], [9.463, 5.927, 12.786], [7.697, 0.242, 5.652], [1.552, 3.253, 11.056], [8.454, 5.959, 6.007], [1.682, 7.602, 14.432], [1.266, 6.23, 10.516], [4.399, 8.075, 11.97], [3.634, 6.554, 7.989], [2.22, 6.694, 5.825], [8.726, 1.9, 17.543], [1.938, 1.7, 6.74], [7.77, 4.581, 5.417], [6.352, 8.117, 5.911], [4.83, 7.526, 5.767], [8.081, 5.816, 10.359], [5.14, 9.968, 10.001], [7.977, 2.192, 11.837], [3.028, 2.708, 6.038], [8.893, 8.758, 8.726], [9.144, 5.703, 9.098], [8.655, 2.882, 6.934], [9.129, 1.972, 9.33], [2.922, 8.662, 12.214], [1.339, 6.623, 12.082], [2.276, 2.141, 10.14], [9.287, 1.834, 10.941], [7.491, 9.409, 8.295], [9.236, 10.458, 5.208], [0.541, 7.594, 7.725], [10.029, 9.302, 11.36], [6.641, 9.567, 5.179], [3.904, 3.24, 8.386], [10.012, 4.357, 8.757], [6.683, 9.939, 9.56], [6.643, 8.289, 7.494], [3.717, 7.433, 9.344], [6.221, 7.075, 13.976], [0.084, 6.47, 16.332], [7.672, 0.173, 7.286], [8.858, 8.192, 11.428], [0.144, 10.117, 7.493], [0.609, 8.67, 5.324], [5.844, 3.1, 6.623], [0.024, 8.908, 8.574], [0.727, 7.261, 6.125], [7.322, 1.73, 5.099], [8.43, 6.65, 11.772], [0.034, 2.781, 11.358], [2.199, 7.297, 9.791], [1.306, 0.767, 5.568], [0.179, 10.134, 5.863], [1.615, 8.013, 12.874], [0.671, 2.4, 7.541], [7.051, 6.793, 12.631], [3.73, 6.478, 6.392], [7.495, 7.1, 5.365], [4.59, 0.979, 9.834], [7.357, 3.101, 6.006], [10.185, 5.915, 21.175], [7.8, 2.2, 15.074], [7.414, 7.542, 24.362], [0.348, 0.494, 20.49], [5.098, 9.14, 21.224], [8.562, 2.292, 24.79], [9.803, 10.441, 18.893], [8.888, 4.044, 22.977], [7.47, 5.68, 20.646], [10.078, 9.241, 21.209], [3.311, 5.789, 24.787], [0.914, 4.04, 22.784], [0.875, 9.292, 24.742], [0.791, 7.619, 20.714], [2.832, 10.253, 18.452], [8.563, 9.29, 24.79], [9.223, 4.182, 20.47], [6.162, 4.044, 22.777], [3.974, 5.906, 18.917], [2.824, 8.117, 16.072], [0.834, 5.803, 18.082], [7.414, 4.042, 24.363], [3.317, 9.296, 24.786], [6.121, 9.294, 24.731], [4.753, 9.294, 23.257], [4.251, 0.397, 19.511], [10.005, 9.293, 23.268], [3.316, 2.293, 24.786], [10.335, 7.416, 18.902], [3.633, 4.042, 22.969], [3.86, 4.981, 13.994], [2.144, 6.476, 19.684], [1.786, 9.438, 19.991], [3.638, 7.543, 22.977], [6.266, 5.774, 14.988], [4.753, 2.294, 23.256], [7.417, 0.541, 24.363], [0.872, 2.294, 24.745], [10.005, 2.293, 23.269], [2.167, 4.041, 24.367], [6.3, 9.015, 17.845], [10.065, 2.315, 21.062], [8.886, 7.546, 22.972], [6.116, 5.793, 24.734], [2.167, 7.542, 24.367], [6.164, 7.541, 22.775], [0.916, 7.545, 22.783], [4.832, 5.962, 20.962], [3.636, 0.545, 22.97], [1.62, 1.466, 19.016], [2.919, 1.876, 14.172], [2.171, 0.542, 24.368], [2.883, 3.569, 16.012], [5.836, 0.39, 20.589], [2.235, 4.194, 18.364], [7.607, 3.122, 19.992], [5.174, 2.262, 21.157], [0.869, 5.797, 24.735], [8.812, 4.783, 15.116], [8.559, 5.795, 24.786], [4.75, 5.792, 23.259], [6.005, 4.038, 20.582], [6.121, 2.295, 24.73], [7.036, 9.135, 19.68], [1.501, 9.019, 17.164], [6.356, 7.387, 20.683], [7.032, 10.453, 16.273], [8.889, 0.542, 22.977], [0.915, 0.541, 22.787], [6.164, 0.542, 22.777], [9.962, 8.976, 17.704], [10.001, 5.796, 23.262], [8.093, 8.385, 17.096], [7.152, 1.66, 17.08], [10.186, 6.064, 14.574], [5.454, 0.957, 13.518], [2.305, 3.428, 12.452], [7.17, 4.158, 15.136], [7.164, 1.689, 13.394], [6.492, 3.552, 13.582], [8.021, 10.423, 13.715], [2.988, 6.471, 17.139], [9.689, 10.018, 15.888], [1.673, 4.692, 10.322], [6.725, 3.596, 16.803], [4.195, 0.878, 14.859], [0.457, 2.75, 16.703], [0.446, 9.104, 12.671], [3.664, 9.685, 14.886], [2.807, 1.092, 16.8], [10.021, 4.545, 18.742], [9.13, 7.816, 14.493], [4.232, 9.096, 17.351], [6.564, 8.323, 14.942], [2.601, 3.912, 14.251], [5.552, 7.238, 18.717], [8.304, 9.271, 15.063], [6.47, 0.837, 18.53], [4.952, 4.258, 18.916], [5.153, 1.673, 16.08], [1.916, 2.604, 17.503], [1.023, 4.798, 14.404]]}, "run_times": ["melt and quench of 2 cells with the learned potential PET-MAD, 64 runs (174 atoms): 2,381 to 6,620 s each on 4 vCPUs (AMD EPYC, Intel Xeon).", "r²SCAN relaxation, 127 runs (174 atoms): 99 to 1,526 s each on 16 vCPUs (AMD EPYC, Intel Xeon).", "HSE06 single point, 4 runs (174 atoms): 614 to 946 s each on 16 vCPUs (AMD EPYC, Intel Xeon)."]}